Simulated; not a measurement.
{"formula": "YPtCuSi2", "space_group": "P4/nmm", "property": "optical response and colour of a metal", "method": {"name": "r²SCAN", "program": "dft", "known_error": "In our tests on 21 metals, its reflectance near 633 nm missed the measured one by 4 percentage points in the median, but by 19 to 28 in copper, TiN and AuAl₂, and in an earlier test by 38 in VN."}, "notes": ["The spectrum is that of independent particles, without local fields or spin–orbit coupling. The free electrons' damping isn't calculated, but taken as 0.1 eV. The transitions between bands are smeared by 0.1 eV, and their lifetimes, which would smooth peaks and dips, are left out.", "A reflectance is a flat surface's at normal incidence, and the colour is that of its mirror reflection in daylight. They and ε are means over polarisations. The film is free-standing and has that mean ε, and the sunlight is AM1.5G. The sphere is far smaller than the wavelength, and a value for a range is a mean over photon energy.", "r²SCAN puts the filled d bands of Cu too high, so any transitions from them begin too low, in a true metal by some tenths of an eV.", "The lowest plasmon is taken as the first energy at which ε₁ rises through zero with an ε₂ under 2, or under 5 if that zero is sharp. The strongest peak of energy loss can lie far higher. Over 8 eV ε₁ often grazes zero, so the plasmon can be many eV wide, and another zero could have counted. Its energy hasn't been tested against measurement."], "values": {"unscreened_plasma_energy_of_free_electrons_eV": 5.45, "least_unscreened_plasma_energy_over_polarisations_eV": 4.42, "polarisation_of_plasmon_and_onset": "across c", "lowest_plasmon_eV": 17.39, "interband_onset_eV": null, "reflectance_percent": {"450 nm": 42, "550 nm": 44, "633 nm": 47, "650 nm": 47}, "permittivity_at_633_nm": {"ε1": -0.59, "ε2": 12}, "interband_ε2": {"0.5 eV": 48, "0.75 eV": 30, "1 eV": 17, "1.25 eV": 15, "1.5 eV": 14, "2 eV": 12, "3 eV": 11, "5 eV": 7.9}, "plasmonic_quality_−ε1/ε2_at_633_nm": 0.05, "colour_CIELAB": {"L*": 72, "a*": 0, "b*": 2, "C*": 2}, "sunlight_absorbed_by_an_opaque_piece_percent": 43, "daylight_through_a_10_nm_film_percent": 35, "width_of_hyperbolic_range_eV": 0.0, "absorption_of_a_small_sphere_in_water_um2_per_um3": {"400 to 700 nm": 19, "700 to 1350 nm": 8.2}, "mean_interband_ε2_from_800_to_2500_nm": 23}, "structure": {"origin_choice": 2, "cell": {"a": 4.061, "c": 10.037}, "sites": [["Y", "2c", 0.25, 0.25, 0.2385], ["Pt", "2c", 0.25, 0.25, 0.6296], ["Cu", "2a", 0.75, 0.25, 0], ["Si", "2b", 0.75, 0.25, 0.5], ["Si", "2c", 0.25, 0.25, 0.8704]], "relaxed_in": "r²SCAN", "starting_structure": "a guess, made by putting other elements into another crystal's structure, and relaxing or resizing it with learned potentials"}, "ground_state": {"method": "r²SCAN", "program": "dft", "energy_above_hull_meV_per_atom": 11, "magnetic_order": "none"}, "notes_on_the_results": {"notes": ["The free electrons' plasma energy is 5.45 eV (5.9 across c and 4.4 along c). The plasmon is given for light polarised across c, where the crystal conducts best. That polarisation's ε₁ first rises through zero at 2.02 eV, but with an ε₂ of 12 that is too damped to count as a plasmon. The lowest zero that is sharp, or has little loss, is the plasmon at 17.39 eV.", "For light polarised across c, the ε₂ of the transitions between bands is already over 1 at 0.3 eV, the lowest energy that is looked at, so no onset is given. A clear window, in which it stays under 1 just above the plasmon, is looked for only where the plasmon lies under 5 eV.", "The absorption of a small sphere of it in water has no strong, clear peak between 0.5 and 5 eV, but rises to 59 μm² per μm³ by 5 eV. The sphere's plasmon needs ε₁ near −3.5 and a small ε₂.", "From 5.33 eV to 6.95 eV, ε₁ is negative for one polarisation and positive for another, and that is the widest of several such stretches. But to count as hyperbolic it has to be larger in size than ε₂ in both, and no such range is 0.05 eV wide. Within that stretch it comes nearest at 5.77 eV, where ε is 0.94 + 6.4i across c and −0.94 + 6.4i along c."]}, "run_times": {"this_property": ["r²SCAN single point with independent-particle optics (10 atoms, 384 k-points, 192-point k-mesh for the optics, 128 bands, k·p interpolation between the k-points): 79 s on 4 vCPUs (AMD EPYC)."]}}